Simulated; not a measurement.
{"formula": "CaInGaF6", "space_group": "P312", "property": "relaxed structure and formation energy", "method": {"name": "r²SCAN", "program": "dft", "known_error": "On oxides and halides in our tests, it missed measured formation enthalpies by 0.07 eV per atom and volumes by 1% on average. Its competing phases and elements may have used any of our builds. Put on one zero, their energies agreed within 0.13 meV per atom in nine of ten, but about one magnetic run in fifty ended in another state."}, "notes": ["A learned potential took the relaxation's first steps, and DFT finished it. No distortion of lower symmetry was looked for, except any that an order of spins or orbitals brings, so the crystal may be unstable against one.", "The hull is built from a list of measured and predicted phases of these elements, in the same method. Most of those were relaxed by a learned potential and then loosely by DFT, which in a few left the potential's cell as it was.", "The formation energy is relative to fcc Ca, tetragonal In, α-Ga and F₂ molecules.", "Our list of phases has no other structure of this formula, so none was compared.", "The gap of a halide in r²SCAN is typically 25 to 35% too narrow, by our tests."], "values": {"formation_energy_eV_per_atom": -3.055, "energy_above_hull_meV_per_atom": 69, "cohesive_energy_eV_per_atom": 4.45, "band_gap_eV": 4.13, "gap_is_direct": false, "least_direct_gap_eV": 4.32, "density_g_per_cm3": 3.59, "volume_Å3_per_atom": 17.4, "magnetic_order": "none", "dimensions_of_bonding": 3, "is_polar": false, "nearest_neighbours_Å": {"Ga–F": 1.9, "Ca–F": 2.26, "In–F": 2.76}, "neighbours": {"Ca": "6 F at 2.26 Å", "In": "6 F at 2.76 Å [InF₆ octahedron, angles 84 to 102°]", "Ga": "6 F at 1.90 Å [GaF₆ octahedron, angles 84 to 93°]", "F": "1 Ga at 1.90 Å, 1 Ca at 2.26 Å and 1 In at 2.76 Å"}, "shortest_distances_of_other_pairs_Å": {"Ca–Ga": 3.27}, "lowest_mixture_of_other_formulas": [{"formula": "CaGaF5", "space_group": "C2/c", "share_of_atoms": 0.778, "formation_energy_eV_per_atom": -3.481, "structure_is_by_analogy": true}, {"formula": "InF2", "space_group": "C2/c", "share_of_atoms": 0.167, "formation_energy_eV_per_atom": -2.498, "structure_is_from": "Alexandria"}, {"formula": "In", "share_of_atoms": 0.056}], "energy_above_that_mixture_meV_per_atom": 69}, "structure": {"cell": {"a": 5.667, "c": 5.632}, "sites": [["Ca", "1a", 0, 0, 0], ["In", "1d", "1/3", "2/3", 0.5], ["Ga", "1e", "2/3", "1/3", 0], ["F", "6l", 0.3794, 0.0661, 0.8098]], "relaxed_in": "r²SCAN", "before_relaxation": {"source": "a calculated one from the Alexandria database", "space_group": "P312", "cell": {"a": 5.754, "c": 5.665}, "sites": [["Ca", "1a", 0, 0, 0], ["In", "1d", "1/3", "2/3", 0.5], ["Ga", "1e", "2/3", "1/3", 0], ["F", "6l", 0.3775, 0.0663, 0.808]]}}, "notes_on_the_results": {"notes": ["Through its 6 F, Ca shares edges with 3 Ga, and corners with 6 In. Through its 6 F, In shares corners with 6 Ca and 6 Ga. Through its 6 F, Ga shares edges with 3 Ca, and corners with 6 In.", "No moments survive from a start with parallel spins.", "The band gap is indirect, from a point near k = (0.33, 0.33, 0.22) to A. The least direct gap lies at A. Here k is in the reciprocal axes of the conventional cell."]}, "run_times": {"relaxation_and_ground_state": ["The learned potential PET-MAD, first guess at the structure, which DFT may not use (9 atoms): 12 s on 4 vCPUs (AMD EPYC).", "r²SCAN single point (9 atoms, 4×4×4 k-mesh, spin-polarised): 11 s on 4 vCPUs (AMD EPYC).", "r²SCAN relaxation (9 atoms, 4×4×4 k-mesh, 7 steps): 15 s on 4 vCPUs (AMD EPYC).", "r²SCAN relaxation (9 atoms, 7×7×7 k-mesh, 2 steps): 9 s on 16 vCPUs (AMD EPYC).", "r²SCAN single point with band energies, 3 runs (9 atoms, 4×4×4 k-mesh): from 10 s (bands at 15 k-points) to 15 s (bands at 67 k-points) on 4 vCPUs (AMD EPYC), summing to 35 s.", "Together these used 7.3 vCPU-minutes."]}}